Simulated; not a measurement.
{"conductor": "RuAl (CsCl type)", "grain_boundary": "asymmetric 45.0° tilt boundary about [110], (-2 2 7)/(-5 5 3)", "series": ["Asymmetric tilt boundaries about [110] in RuAl (CsCl type)", "The asymmetric 45.0° tilt boundary about [110], (-2 2 7)/(-5 5 3) in cubic conductors"], "method_of_the_energies": "Plane-wave PAW DFT in our DFT code, at 0 K, without vibrations or spin–orbit coupling. The periodic cell has 492 atoms, and two boundaries about 24 Å apart, which an inversion makes alike. r²SCAN relaxed its atoms (to 0.015 eV/Å, on a coarser mesh, and without the program's test for saddles) and its third vector. The energies are single points on a mesh of 16 k-points in the whole zone, in a single layer along the normal, with a Gaussian smearing of 0.15 eV extrapolated to none, and with the search for lower electronic states on. Those in PBEsol and RPBE are on r²SCAN's structures, scaled evenly to each method's own bulk volume. The plane waves fade out smoothly around 450 eV in r²SCAN, 450 eV in PBEsol and 450 eV in RPBE. The boundary's energy is the excess over the perfect crystal, strained as each grain is, on the same k-points in the plane, so that much of their error cancels.", "method_of_the_resistance": "Landauer transmission at zero bias between two semi-infinite perfect crystals, from plane-wave PAW DFT in our DFT code, in r²SCAN, PBEsol and LAK (the meta-GGA of Lebeda, Aschebrock and Kümmel), all on one structure. The junction's potential comes from a slab of 554 atoms, with about 15 Å or more of each crystal, k-points that span 38 Å or more, a Gaussian smearing of 0.1 eV and no search for lower electronic states. Each crystal's potential comes from a bulk run of its own. The plane waves fade out smoothly around 450 eV in r²SCAN, 360 eV in PBEsol and 570 eV in LAK. The conductance per area, G, is averaged over the electrons' energies at 300 K, with the atoms at rest, and is summed over 38 inequivalent k-points in r²SCAN, on a fixed mesh of 12×6. With G₁ and G₂ the perfect crystals' ballistic conductances, the specific resistance is 1/G − (1/G₁ + 1/G₂)/2, a formula that takes the arriving electrons' directions to be randomised. 1 fΩ m² is 10⁻¹⁵ Ω m². The junction is one boundary of the periodic cell, cut midway to the next on each side, and not relaxed again. The program's second, refined self-consistent run was left out.", "structure_found_by": "Learned potentials only proposed the structures. 4 independent searches, and one more from their best, made 6,603 trials on the learned NEP89 and PET-MAD-XS, many with annealing, that varied the grains' slide and the boundary's number of atoms, and exchanged unlike atoms, at the crystal's own composition. The learned PET-MAD ranked the best, and another learned potential annealed the lowest again. r²SCAN relaxed 18 candidates, and this is the lowest that ended soundly, as the relaxation's mesh ranked them. No larger repeat was tried, and the search kept the boundary to a layer about 10 Å thick.", "tests": "These tests began from our usual meshes, which have a single layer of k-points along the normal. We tested one randomly drawn high-angle boundary in each of nine conductors, in r²SCAN. Grains about 1.7 times as thick changed the energy by at most 3%. Outside MoSi2, they changed the resistance by 4% in Cu and by under 2% in the rest. In six, 18 Å of each crystal in place of 11, and a finer sum over k-points, each changed the resistance by under 1%. MoSi2's changed by 7% with a longer slab and by 2% with a finer sum. Searches twice as long, from other seeds, changed the energy by at most 1.9% for eight boundaries in elemental metals and eight in compounds, but two of their resistances by 5 and 9%. For one boundary each in CoAl, RhAl, IrAl, NiSi and NiSi2, 22 Å of each crystal in place of 15 changed the resistance by at most 0.4%, though a crystal's potential had strayed by up to 0.5 eV. On 15 ordered grain boundaries in 11 conductors, 25 Å of each crystal in the slab changed the resistance by at most 0.5%. As a second code, SIESTA with TBtrans repeated 21 of our smaller general boundaries and faults in PBEsol, on the same structures and by the same formula. Of those, 9 had guests, and all were drawn at random. Our DFT code's whole resistance differed from SIESTA's by a median 0.9%, and by at most 19%.", "lab_check": "We found no usable measurement of the resistance of a boundary or fault in such a compound. On elemental metals' clean boundaries this method missed its lab check, as in earlier studies, since real polycrystals resisted up to several times as much. These energies haven't been compared with measurements.", "geometry": {"chosen": "As one of a series of tilts about [110], with unlike planes on the two sides.", "lower grain": {"plane": "(-2 2 7)", "along_x": "[-1 -1 0]"}, "upper grain": {"plane": "(-5 5 3)", "along_x": "[-1 -1 0]"}, "disorientation_deg": 45.0, "that_smallest_equivalent_rotation's_axis_from_the_boundary's_normal_deg": 90, "largest_strain_of_either_grain_in_the_plane_percent": 0.87, "r²SCAN_lattice_constants_A": [2.983, 2.983, 2.983]}, "doubts": ["Some of these results are doubtful; see the notes after them."], "energy_J_m2": {"r²SCAN": 1.78, "PBEsol": 1.81, "RPBE": 1.61}, "resistance": {"r²SCAN": {"specific_resistance_fOhm_m2": 1.43, "conductance_per_fOhm_m2": 0.4599, "perfect_crystal's_ballistic_conductance_per_fOhm_m2": {"lower grain": 1.32, "upper grain": 1.38}, "percent_of_channels_reflected": {"lower grain": 65.2, "upper grain": 66.7}, "percent_that_must_reflect_for_want_of_a_channel_at_the_same_wavevector_of_this_cell": {"lower grain": 2.0, "upper grain": 6.0}, "change_in_the_resistance_on_every_other_k_point_percent": -1.0}, "PBEsol": {"specific_resistance_fOhm_m2": 1.38, "conductance_per_fOhm_m2": 0.4727, "perfect_crystal's_ballistic_conductance_per_fOhm_m2": {"lower grain": 1.33, "upper grain": 1.38}, "percent_of_channels_reflected": {"lower grain": 64.4, "upper grain": 65.8}, "percent_that_must_reflect_for_want_of_a_channel_at_the_same_wavevector_of_this_cell": {"lower grain": 2.0, "upper grain": 6.0}, "change_in_the_resistance_on_every_other_k_point_percent": -0.8}, "LAK": {"specific_resistance_fOhm_m2": 1.49, "conductance_per_fOhm_m2": 0.4479, "perfect_crystal's_ballistic_conductance_per_fOhm_m2": {"lower grain": 1.32, "upper grain": 1.38}, "percent_of_channels_reflected": {"lower grain": 66.1, "upper grain": 67.5}, "percent_that_must_reflect_for_want_of_a_channel_at_the_same_wavevector_of_this_cell": {"lower grain": 1.0, "upper grain": 6.0}, "change_in_the_resistance_on_every_other_k_point_percent": -0.5}}, "its_range_across_methods_as_percent_of_their_mean": 8.0, "resistivity_that_one_such_boundary_across_a_line_every_10_nm_would_add_uOhm_cm": {"r²SCAN": 14.3, "PBEsol": 13.8, "LAK": 14.9}, "resistance_over_that_of_a_wall_that_scatters_every_electron_at_random": {"r²SCAN": 1.9, "PBEsol": 1.9, "LAK": 2.0}, "copper_by_the_same_methods": {"of": "the same boundary", "specific_resistance_fOhm_m2": {"r²SCAN": 0.17, "PBEsol": 0.17, "LAK": 0.175}, "this_one's_over_that": {"r²SCAN": 8.4, "PBEsol": 8.1, "LAK": 8.5}}, "another_form_of_this_boundary": {"about": "In r²SCAN, the highest form on which one of the searches ended, as the relaxation's mesh ranked them.", "energy_J_m2": 1.87, "specific_resistance_fOhm_m2": 1.13}, "the_boundary": {"about": "In r²SCAN, against the perfect crystal with as many atoms. An atom is disturbed if its dozen or so nearest neighbours lie, as a root mean square, over 0.26 Å from their places on either side, where one of the wrong element counts as missing.", "repeat's_area_A2": 135.5, "excess_volume_A3_per_A2": 0.34, "disturbed_atoms_per_nm2": 41.3, "thickness_of_their_layer_A": 7.5, "change_in_pairs_within_2.78_A_per_nm2": {"Al–Al": 13.3, "Al–Ru": -36.9, "Ru–Ru": 6.6}, "shortest_distances_A": {"Al–Al": {"here": 2.41, "in_the_bulk": 2.98}, "Al–Ru": {"here": 2.3, "in_the_bulk": 2.58}, "Ru–Ru": {"here": 2.41, "in_the_bulk": 2.98}}, "roomiest_hole's_distance_to_its_atoms_A": {"here": 2.14, "in_the_bulk": 1.67}}, "structure": {"repeat_in_the_plane_A": [[8.4373, 0.0, 0.0], [2.1093, 16.0635, 0.0]], "lower_crystal": {"fills_the_heights_below_A": -0.098, "vectors_A": [[-4.2186, 0.0, 0.0], [2.1094, -16.0635, 0.0], [-2.1093, 7.045, 0.3937]], "atoms_A": [["Ru", 1.055, 8.032, 0.0], ["Al", -1.055, 8.594, 1.378]]}, "atoms_between_A": [["Ru", 1.055, 8.032, 0.0], ["Ru", 5.273, 8.032, 0.0], ["Al", 7.382, 3.517, 0.205], ["Al", 3.164, 3.519, 0.211], ["Ru", 3.163, 15.08, 0.386], ["Ru", 7.384, 15.078, 0.392], ["Al", 5.273, 10.565, 0.585], ["Al", 9.493, 10.567, 0.585], ["Ru", 7.383, 6.053, 0.796], ["Ru", 3.164, 6.055, 0.798], ["Al", 5.273, 1.556, 0.979], ["Al", 1.054, 1.548, 0.996], ["Ru", 9.49, 13.107, 1.167], ["Ru", 5.277, 13.1, 1.179], ["Al", 3.164, 8.593, 1.375], ["Al", 7.383, 8.59, 1.376], ["Ru", 5.274, 4.087, 1.582], ["Ru", 1.054, 4.086, 1.586], ["Al", 5.27, 15.64, 1.77], ["Al", 9.495, 15.641, 1.772], ["Ru", 7.381, 11.13, 1.951], ["Ru", 3.167, 11.131, 1.957], ["Al", 1.054, 6.616, 2.172], ["Al", 5.277, 6.615, 2.176], ["Ru", 7.381, 2.114, 2.374], ["Ru", 3.164, 2.111, 2.374], ["Al", 3.163, 13.677, 2.541], ["Al", 7.385, 13.672, 2.558], ["Ru", 5.273, 9.147, 2.748], ["Ru", 9.494, 9.15, 2.749], ["Al", 3.167, 4.64, 2.973], ["Al", 7.38, 4.646, 2.974], ["Ru", 5.273, 0.156, 3.136], ["Ru", 1.055, 0.143, 3.158], ["Al", 9.486, 11.708, 3.317], ["Al", 5.282, 11.69, 3.342], ["Ru", 3.163, 7.176, 3.55], ["Ru", 7.387, 7.179, 3.551], ["Al", 5.272, 2.687, 3.753], ["Al", 1.054, 2.679, 3.754], ["Ru", 5.268, 14.236, 3.931], ["Ru", 9.499, 14.241, 3.932], ["Al", 7.376, 9.722, 4.117], ["Al", 3.171, 9.719, 4.125], ["Ru", 1.056, 5.209, 4.354], ["Ru", 5.273, 5.207, 4.355], ["Al", 7.381, 0.708, 4.544], ["Al", 3.165, 0.705, 4.546], ["Ru", 3.164, 12.266, 4.693], ["Ru", 7.385, 12.264, 4.72], ["Al", 1.061, 7.737, 4.929], ["Al", 5.276, 7.729, 4.93], ["Ru", 7.384, 3.242, 5.15], ["Ru", 3.16, 3.239, 5.152], ["Al", 7.383, 14.842, 5.266], ["Al", 3.166, 14.796, 5.325], ["Ru", 9.485, 10.306, 5.455], ["Ru", 5.281, 10.274, 5.499], ["Al", 3.162, 5.752, 5.746], ["Al", 7.386, 5.759, 5.747], ["Ru", 5.273, 1.295, 5.911], ["Ru", 1.054, 1.288, 5.918], ["Al", 5.251, 12.809, 6.085], ["Al", 9.515, 12.82, 6.088], ["Ru", 7.386, 8.304, 6.274], ["Ru", 3.175, 8.297, 6.284], ["Al", 1.051, 3.812, 6.54], ["Al", 5.273, 3.799, 6.549], ["Ru", 9.493, 15.361, 6.706], ["Ru", 5.275, 15.354, 6.707], ["Al", 3.161, 10.866, 6.835], ["Al", 7.385, 10.841, 6.89], ["Ru", 5.273, 6.302, 7.121], ["Ru", 1.057, 6.336, 7.132], ["Al", 7.38, 1.817, 7.32], ["Al", 3.164, 1.807, 7.32], ["Ru", 7.381, 13.445, 7.373], ["Ru", 3.165, 13.377, 7.505], ["Al", 9.467, 8.945, 7.542], ["Al", 5.333, 8.837, 7.644], ["Ru", 7.39, 4.337, 7.956], ["Ru", 3.151, 4.323, 7.957], ["Al", 3.166, 15.924, 8.016], ["Al", 7.384, 15.96, 8.02], ["Ru", 5.251, 11.378, 8.26], ["Ru", 9.515, 11.402, 8.268], ["Al", 7.318, 6.853, 8.48], ["Al", 3.221, 6.807, 8.492], ["Ru", 5.27, 2.364, 8.712], ["Ru", 1.053, 2.31, 8.734], ["Al", 5.29, 13.87, 8.862], ["Al", 9.467, 13.881, 8.864], ["Ru", 3.188, 9.322, 8.914], ["Ru", 7.409, 9.384, 9.12], ["Al", 1.049, 4.875, 9.344], ["Al", 7.373, 12.176, 9.374], ["Al", 5.266, 4.918, 9.386], ["Ru", 7.438, 0.291, 9.572], ["Ru", 3.111, 0.287, 9.579], ["Ru", 1.054, 7.517, 9.595], ["Al", 3.17, 11.892, 9.685], ["Ru", 5.262, 7.476, 9.875], ["Al", 7.358, 2.888, 10.061], ["Al", 3.178, 2.878, 10.07], ["Ru", 3.161, 14.492, 10.118], ["Ru", 7.376, 14.628, 10.17], ["Al", 5.102, 9.896, 10.276], ["Al", 1.311, 9.895, 10.291], ["Al", 5.287, 1.012, 10.784], ["Ru", 7.47, 5.611, 10.812], ["Ru", 3.049, 5.623, 10.829], ["Ru", 1.057, 0.824, 10.966], ["Ru", 5.334, 12.363, 11.149], ["Ru", 9.411, 12.345, 11.152], ["Al", 7.405, 10.659, 11.24], ["Ru", 1.045, 3.187, 11.443], ["Ru", 5.26, 3.399, 11.557], ["Ru", 3.202, 8.491, 11.733], ["Al", 1.014, 7.165, 11.873], ["Ru", 7.18, 8.351, 11.922], ["Al", 5.26, 6.223, 11.966], ["Ru", 9.569, 15.125, 12.007], ["Ru", 5.164, 15.117, 12.024], ["Al", 3.145, 13.413, 12.169], ["Al", 7.371, 13.453, 12.194], ["Al", 7.354, 3.928, 12.61], ["Al", 3.168, 3.936, 12.614], ["Al", 5.239, 9.973, 12.861], ["Al", 9.471, 9.976, 12.868], ["Ru", 1.04, 5.121, 13.11], ["Al", 5.247, 0.101, 13.199], ["Ru", 3.139, 11.269, 13.207], ["Al", 1.03, 0.175, 13.292], ["Ru", 7.356, 11.348, 13.44], ["Ru", 3.164, 1.602, 13.45], ["Ru", 7.327, 1.597, 13.451], ["Al", 3.095, 6.537, 13.562], ["Al", 7.398, 6.467, 13.644], ["Al", 5.214, 12.724, 13.856], ["Al", 9.503, 12.723, 13.866], ["Ru", 5.24, 7.751, 14.038], ["Ru", 9.455, 7.869, 14.18], ["Al", 5.244, 2.94, 14.245], ["Al", 1.03, 2.889, 14.294], ["Ru", 3.138, 14.091, 14.48], ["Ru", 7.356, 14.082, 14.51], ["Al", 3.161, 9.172, 14.654], ["Al", 7.322, 9.15, 14.694], ["Al", 9.464, 15.493, 14.983], ["Al", 5.248, 15.494, 14.983], ["Ru", 3.123, 4.316, 14.996], ["Ru", 7.362, 4.291, 15.0], ["Ru", 5.24, 10.551, 15.287], ["Ru", 9.467, 10.551, 15.298], ["Al", 5.244, 5.691, 15.519], ["Al", 1.017, 5.696, 15.581], ["Ru", 5.245, 0.769, 15.581], ["Ru", 1.027, 0.767, 15.634], ["Al", 3.135, 11.896, 15.8], ["Al", 7.356, 11.911, 15.925], ["Ru", 3.134, 7.023, 16.07], ["Ru", 7.342, 7.023, 16.1], ["Al", 3.147, 2.086, 16.163], ["Al", 7.344, 2.074, 16.172], ["Ru", 5.241, 13.303, 16.385], ["Ru", 9.469, 13.307, 16.392], ["Al", 5.232, 8.372, 16.625], ["Al", 9.464, 8.385, 16.695], ["Ru", 5.243, 3.486, 16.787], ["Ru", 1.028, 3.462, 16.841], ["Al", 3.139, 14.646, 17.019], ["Al", 7.352, 14.66, 17.021], ["Ru", 3.137, 9.754, 17.227], ["Ru", 7.344, 9.736, 17.241], ["Al", 3.136, 4.86, 17.483], ["Al", 7.35, 4.854, 17.485], ["Ru", 5.243, 16.011, 17.565], ["Ru", 9.464, 16.007, 17.566], ["Al", 5.246, 11.126, 17.798], ["Al", 9.455, 11.122, 17.802], ["Ru", 5.241, 6.216, 18.044], ["Ru", 1.023, 6.208, 18.065], ["Al", 5.244, 1.294, 18.145], ["Al", 1.025, 1.292, 18.185], ["Ru", 3.132, 12.463, 18.368], ["Ru", 7.352, 12.478, 18.406], ["Al", 3.129, 7.572, 18.596], ["Al", 7.353, 7.569, 18.615], ["Ru", 3.136, 2.652, 18.755], ["Ru", 7.352, 2.65, 18.756], ["Al", 5.238, 13.832, 18.935], ["Al", 9.466, 13.832, 18.941], ["Ru", 5.238, 8.931, 19.172], ["Ru", 9.462, 8.938, 19.198], ["Al", 5.243, 4.015, 19.352], ["Al", 1.024, 4.007, 19.365], ["Ru", 7.351, 15.188, 19.546], ["Ru", 3.133, 15.18, 19.55], ["Al", 3.135, 10.293, 19.755], ["Al", 7.347, 10.29, 19.756], ["Ru", 3.133, 5.387, 19.977], ["Ru", 7.35, 5.383, 19.979], ["Al", 7.352, 0.476, 20.112], ["Al", 3.131, 0.477, 20.112], ["Ru", 5.242, 11.652, 20.332], ["Ru", 9.459, 11.65, 20.334], ["Al", 5.242, 6.754, 20.555], ["Al", 1.021, 6.752, 20.564], ["Ru", 5.241, 1.836, 20.699], ["Ru", 1.023, 1.833, 20.719], ["Al", 3.132, 13.004, 20.907], ["Al", 7.35, 13.011, 20.926], ["Ru", 3.132, 8.11, 21.127], ["Ru", 7.35, 8.112, 21.133], ["Al", 3.133, 3.192, 21.293], ["Al", 7.349, 3.191, 21.294], ["Ru", 5.239, 14.365, 21.489], ["Ru", 9.462, 14.364, 21.491], ["Al", 5.24, 9.471, 21.703], ["Al", 9.461, 9.471, 21.719], ["Ru", 5.24, 4.559, 21.892], ["Ru", 1.023, 4.556, 21.895], ["Al", 7.35, 15.721, 22.078], ["Al", 3.131, 15.719, 22.086], ["Ru", 3.133, 10.83, 22.286], ["Ru", 7.349, 10.828, 22.287], ["Al", 3.13, 5.928, 22.497], ["Al", 7.351, 5.928, 22.497], ["Ru", 7.349, 1.017, 22.654], ["Ru", 3.131, 1.018, 22.655], ["Al", 5.242, 12.189, 22.868], ["Al", 9.457, 12.187, 22.868], ["Ru", 5.24, 7.289, 23.072], ["Ru", 1.021, 7.288, 23.08], ["Al", 5.24, 2.375, 23.241], ["Al", 1.021, 2.374, 23.251], ["Ru", 3.131, 13.541, 23.447], ["Ru", 7.349, 13.546, 23.452], ["Al", 3.13, 8.651, 23.659], ["Al", 7.35, 8.651, 23.662], ["Ru", 7.348, 3.738, 23.83], ["Ru", 3.131, 3.738, 23.83], ["Al", 5.237, 14.904, 24.026], ["Al", 9.46, 14.904, 24.028], ["Ru", 5.239, 10.009, 24.234], ["Ru", 9.458, 10.01, 24.243], ["Al", 1.02, 5.102, 24.425], ["Al", 5.24, 5.106, 24.426]], "upper_crystal": {"fills_the_heights_above_A": 24.523, "vectors_A": [[-4.2186, 0.0, 0.0], [2.1094, -16.0635, 0.0], [-2.1093, 6.2613, 0.3896]], "atoms_A": [["Ru", 7.349, 3.743, 23.841], ["Al", 5.239, 5.104, 24.425]]}}, "notes_on_the_results": {"doubts": ["Fewer than two of the independent searches ended on a form that r²SCAN puts within 0.03 J/m² of this one, so a lower one may well exist."]}, "run_times": ["r²SCAN relaxation of the bulk, in our DFT code (2 atoms): 8 s on 16 vCPUs (AMD EPYC).", "r²SCAN relaxation of the two strained crystals, in our DFT code (2 atoms): 53 s on 16 vCPUs (AMD EPYC).", "search for the boundary's low forms, on the learned potentials NEP89, PET-MAD-XS and PET-MAD, 5 runs: 14,509 to 14,604 s each on 32 vCPUs (AMD EPYC).", "anneals by molecular dynamics, and relaxations with a learned potential, and not DFT, 3 runs (492 to 520 atoms): 755 to 962 s each on one shared H100.", "r²SCAN relaxation of a form of the boundary, in our DFT code, 12 runs (488 to 520 atoms): 24 to 43 s each on one H100.", "r²SCAN single points of the grains' perfect crystals, in our DFT code, 2 runs (2 atoms): 12 to 63 s each on 16 vCPUs (AMD EPYC 9755).", "r²SCAN relaxation of a form of the boundary, in our DFT code, 6 runs (488 to 500 atoms): 458 to 921 s each on 32 vCPUs (AMD EPYC 9755, Intel Xeon).", "r²SCAN single point of the bicrystal, in our DFT code, 2 runs (492 to 520 atoms): 327 to 693 s each on one H100.", "PBEsol relaxation of the bulk, in our DFT code (2 atoms): 6 s on 16 vCPUs (AMD EPYC).", "PBEsol single point of the bicrystal, in our DFT code (492 atoms): 75 s on one H100.", "PBEsol single points of the grains' perfect crystals, in our DFT code (2 atoms): 32 s on 16 vCPUs (AMD EPYC).", "RPBE relaxation of the bulk, in our DFT code (2 atoms): 6 s on 16 vCPUs (AMD EPYC).", "RPBE single point of the bicrystal, in our DFT code (492 atoms): 87 s on one H100.", "RPBE single points of the grains' perfect crystals, in our DFT code (2 atoms): 68 s on 16 vCPUs (Intel Xeon).", "r²SCAN transmission in our DFT code, 2 runs (554 to 568 atoms): 421 to 455 s each on one H100.", "PBEsol transmission in our DFT code (554 atoms): 318 s on one H100.", "LAK transmission in our DFT code (554 atoms): 942 s on one H100."]}